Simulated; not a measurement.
{"formula": "PdSi3P2", "space_group": "P1", "property": "infrared spectrum", "method": {"name": "r²SCAN, from the harmonic vibrations at Γ and the Born charges", "program": "dft", "known_error": "In our tests of r²SCAN on 200 measured infrared and Raman lines of 41 crystals, half of the frequencies were within 1.6% and nine in ten within 7%, soft ones worst, but no intensity was compared with a measurement."}, "notes": ["By symmetry, the optical modes are 33A, seen in both Raman and infrared spectra.", "Only a few kinds of bond are examined in naming a mode's motion, so it may also stretch others.", "The lines are at their harmonic, transverse frequencies. Stability away from Γ wasn't calculated. Intensities are areas, averaged over directions and for a mole of the formula as it's written. A relative one has the largest as 100. Only the main shares of the kinetic energy are given."], "caution": "Some of these results are doubtful; see the notes after them.", "structure": {"cell": {"a": 4.85, "b": 5.545, "c": 8.098, "alpha": 91.87, "beta": 93.23, "gamma": 108.1}, "sites": [["Pd", "1a", 0, 0, 0], ["Pd", "1a", 0.1436, 0.2787, 0.4409], ["Si", "1a", 0.2051, 0.736, 0.8371], ["Si", "1a", 0.32, 0.0296, 0.2464], ["Si", "1a", 0.4994, 0.3067, 0.6749], ["Si", "1a", 0.7111, 0.6155, 0.111], ["Si", "1a", 0.8085, 0.2443, 0.1962], ["Si", "1a", 0.8124, 0.8882, 0.5132], ["P", "1a", 0.3404, 0.4058, 0.921], ["P", "1a", 0.4399, 0.6766, 0.3257], ["P", "1a", 0.6425, 0.9798, 0.7578], ["P", "1a", 0.9401, 0.5543, 0.6038]], "relaxed_in": "r²SCAN", "starting_structure": "a calculated one from the Alexandria database"}, "values": {"infrared_active_lines": 33, "strongest_line_cm-1": null}, "ground_state": {"method": "r²SCAN", "program": "dft", "energy_above_hull_meV_per_atom": 7, "magnetic_order": "none"}, "notes_on_the_results": {"notes": ["In r²SCAN the gap is only 0.11 eV, under the 0.3 eV that we ask of an infrared spectrum. So the spectrum's numbers are only as calculated, and none but the number of lines counts as a value.", "The Born charges, as means over directions and each element's atoms, are −2.32 for Pd, 1.74 for Si and −1.45 for P. A line's dipole needn't follow from the mean Born charges, since their principal values run from −2.92 to −1.65 for Pd, from 0.35 to 2.86 for Si and from −2.14 to −0.83 for P.", "The remaining notes are on the crystal's structure and ground state.", "In r²SCAN, a gap as narrow as this crystal's is often half the real one, or less."]}, "run_times": {"this_property": ["r²SCAN DFPT Γ-point phonons, permittivity and Born charges with their ground state (12 atoms, 192 k-points, further k-points of its own for the field's response): 3.1 min on 16 vCPUs (AMD EPYC)."]}}